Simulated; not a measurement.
{"formula": "HoAuSn", "space_group": "F-43m", "property": "lattice thermal conductivity", "of": {"temperature_K": 600}, "method": {"name": "the phonons' Boltzmann equation with three-phonon, four-phonon and isotope scattering, and wave-like tunnelling between branches, on forces from r²SCAN", "program": "Our DFT code, phono3py 4.13 and FourPhonon 1.3, with our own scripts for the force constants", "known_error": "In our test of r²SCAN near 300 K on 44 crystals that are bonded in three dimensions, it lay typically 13% above single crystals' measured values and 50% above polycrystals', and one in ten was off by a factor of 2."}, "notes": ["The conductivity is a mean over directions, for the perfect lattice as it is at 0 K, whether or not that survives to this temperature.", "The force constants were fitted to the forces in 78 randomly displaced supercells, without the long-range forces of Born charges, for which the crystal's gap in r²SCAN is too narrow.", "The strongest bonds set the cubic forces' share, which says little of a loosely held atom.", "The carriers' medians are weighted by the heat that each mode carries, and that of the free path needn't be the product of the other two. These medians follow whichever modes still carry the heat, so more scattering can raise them.", "Branches are counted from the lowest at each wavevector.", "The phonons' mesh has 4,913 wavevectors, and a listed mode's share of the heat is that of all its equivalent wavevectors together. The modes nearest Γ also stand for the longer waves that the mesh misses, so their shares, and those of the lowest frequencies, depend on the mesh.", "Tunnelling between branches is in the conductivity, and is left out of the shares of the heat and of the medians.", "The grains' walls are taken to scatter every phonon.", "The 4f levels of Ho, which scatter phonons and hold heat in a real crystal, are left out.", "Wavevectors q are in the reciprocal axes of the conventional cell.", "Our tests of these vibrations against measurement had no crystal with a partly filled 4f shell in the core.", "The values leave out spin–orbit coupling.", "The remaining notes are on the crystal's structure and ground state.", "Ho is calculated as trivalent, with its 4f electrons held in the core, so their moment and levels are left out. Its PAW file is pslibrary's, regenerated with an added f projector that was set by agreement with VASP.", "In an intermetallic compound, boride, carbide or silicide of a transition metal, the gap in r²SCAN can be too wide as well as too narrow.", "With spin–orbit coupling a gap in r²SCAN is usually too narrow, so it needn't be nearer the real one than the gap without.", "The ground state's values with spin–orbit coupling are our DFT code's without it, plus the changes that VASP finds in r²SCAN, since our DFT code can't add it with our PAW files that hold 4f electrons in the core."], "structure": {"cell": {"a": 6.657}, "sites": [["Ho", "4a", 0, 0, 0], ["Au", "4c", 0.25, 0.25, 0.25], ["Sn", "4b", 0.5, 0.5, 0.5]], "relaxed_in": "r²SCAN", "starting_structure": "a measured one from the Crystallography Open Database"}, "values": {"conductivity_W_per_m_K": 3.4, "isotopically_pure_conductivity_W_per_m_K": 3.4, "conductivity_in_100_nm_grains_W_per_m_K": 2.3, "frequency_below_which_heat_is_carried_in_100_nm_grains_cm-1": {"50%": 57, "90%": 123}, "percent_of_heat_by_the_lowest_three_branches_in_100_nm_grains": 72, "lattice_thermal_diffusivity_mm2_per_s": 2.0, "isochoric_heat_capacity_MJ_per_m3_K": 1.67, "heat_carriers": {"median_free_path_nm": 23, "median_speed_km_per_s": 1.9, "median_lifetime_ps": 12, "percent_of_heat_capacity_that_carries_half_the_heat": 1.5}, "frequency_below_which_heat_is_carried_cm-1": {"50%": 45, "90%": 116}, "percent_of_heat_by_frequency_cm-1": {"0 to 20": 23, "20 to 40": 23, "40 to 60": 21, "60 to 80": 12, "80 to 100": 4, "100 to 120": 10, "120 to 140": 5, "over 140": 3}, "percent_of_heat_by_branch": {"1": 26, "2": 23, "3": 31, "4": 6, "5": 4, "6": 6, "7 to 9": 3}, "modes_that_carry_the_most_heat": [{"branch": 2, "at": "q = (1/17, 1/17, 1/17)", "equivalent_wavevectors": 8, "frequency_cm-1": 10, "speed_km_per_s": 2.0, "lifetime_ps": 220, "percent_of_heat": 4.3}, {"branch": 1, "at": "q = (1/17, 1/17, 1/17)", "equivalent_wavevectors": 8, "frequency_cm-1": 10, "speed_km_per_s": 2.0, "lifetime_ps": 220, "percent_of_heat": 4.3}, {"branch": 3, "at": "q = (2/17, 0, 0)", "equivalent_wavevectors": 6, "frequency_cm-1": 21, "speed_km_per_s": 3.6, "lifetime_ps": 92, "percent_of_heat": 4.2}, {"branch": 3, "at": "q = (1/17, 1/17, 1/17)", "equivalent_wavevectors": 8, "frequency_cm-1": 20, "speed_km_per_s": 3.8, "lifetime_ps": 54, "percent_of_heat": 3.9}, {"branch": 3, "at": "q = (3/17, 1/17, 1/17)", "equivalent_wavevectors": 24, "frequency_cm-1": 36, "speed_km_per_s": 3.5, "lifetime_ps": 25, "percent_of_heat": 3.3}, {"branch": 1, "at": "q = (2/17, 2/17, 0)", "equivalent_wavevectors": 12, "frequency_cm-1": 16, "speed_km_per_s": 1.9, "lifetime_ps": 110, "percent_of_heat": 2.2}, {"branch": 3, "at": "q = (2/17, 2/17, 0)", "equivalent_wavevectors": 12, "frequency_cm-1": 31, "speed_km_per_s": 3.6, "lifetime_ps": 28, "percent_of_heat": 2.2}, {"branch": 1, "at": "q = (2/17, 0, 0)", "equivalent_wavevectors": 6, "frequency_cm-1": 13, "speed_km_per_s": 2.1, "lifetime_ps": 130, "percent_of_heat": 2.0}], "heat_capacity_weighted_anharmonic_linewidth_percent_of_frequency": 1.6, "cubic_forces_at_classical_thermal_displacements_percent_of_harmonic": 23, "four_phonon_percent_of_heat_carrying_phonons_scattering": 12, "tunnelling_percent_of_conductivity": 2}, "ground_state": {"method": "r²SCAN", "program": "our DFT code", "energy_above_hull_meV_per_atom": 0, "magnetic_order_without_4f_moments": "none"}, "notes_on_the_results": {"notes": ["The conductivity would be 15% higher without four-phonon scattering, and unchanged in the relaxation-time approximation.", "Our own correction for the longest sound waves, which phono3py's mesh samples poorly, gives 10% of the conductivity.", "By the fitted force constants, the lowest optical mode at Γ is 131 cm⁻¹, with 55% of its kinetic energy on Au and 40% on Ho; and the lowest mode of the waves that double the cell, at L, is 57 cm⁻¹, moving the atoms mostly across the wavevector, with 60% of its kinetic energy on Au, 29% on Ho and 11% on Sn. A mode can be low because its atoms are heavy, so these shares needn't show which atom is held most loosely.", "A separate calculation of its harmonic spectrum, by frozen waves, found no imaginary mode at its own wavevectors."]}, "run_times": {"this_property": ["Drawing of randomly displaced supercells: 1 s on 4 vCPUs (Intel Xeon).", "Our DFT code, r²SCAN single point, 76 runs: from 14 s (30 atoms, 3×3×3 k-mesh) to 68 s (30 atoms, 80 k-points) on 16 vCPUs (AMD EPYC), summing to 35 min.", "Our DFT code, r²SCAN single point, 6 runs (18 atoms, 36 k-points): 39 to 46 s each on 4 vCPUs (AMD EPYC), summing to 4.1 min.", "phono3py and FourPhonon, phonon Boltzmann transport with three-phonon scattering and randomly sampled four-phonon processes, after a fit of force constants to given forces (3 atoms, 4,913 three-phonon q-points): 90 s on 16 vCPUs (Intel Xeon).", "Together these used 10 vCPU-hours."]}}